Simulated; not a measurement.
{"material": "Au₅Sn on diamond(110)", "family": "contacts to diamond", "design": {"semiconductor": "diamond", "face": "(110)", "contact": "Au5Sn", "termination": null}, "name": "Au₅Sn on diamond(110)", "semiconductor": "diamond", "semiconductor_face": "(110)", "contact": "Au5Sn", "contact_structure": "relaxed from COD 1510571", "contact_space_group": "R32", "spin": "none, so any magnetic order is left out", "terminating_element": null, "segregated_element": null, "method": "Periodic cells of alternating semiconductor and contact, each with two interfaces and its own orientation of the contact, which takes the strain. The learned potential PET-MAD chose each cell's endings and arrangement. Our DFT code then relaxed all but the semiconductor's middle in r²SCAN (PAW, 480 eV). A barrier joins r²SCAN's Fermi level to the bulk's HSE06 band edges through the electrostatic potential in that middle, with spin–orbit coupling in the valence edge. It and the interface energy are means of the cell's two interfaces. The interface energy is against the bulk semiconductor and the strained contact, whose strain energy is the learned potential's, at the chemical potentials given, which are in the middle of any range that is left free, and against the pure element for any added atoms. That with no reservoir has each cell at the potentials that favour it least, of those that the two crystals allow. A relaxation has settled once its forces are under 0.12 eV/Å and the next step promises under 0.03 eV, or once they are under 0.35 eV/Å and two steps have gained under 0.03 eV.", "check_against_measurements": {"summary": "This method failed its comparison with measurements on such contacts. Against published hole barriers of 38 contacts on bare or terminated diamond, it was 0.62 eV off (root mean square), and 0.31 eV too high on average. The difference between two contacts or terminations was 0.66 eV off, which ties with the 0.67 eV of predicting none. Compounds and interface energies are unchecked. That comparison came before terminated faces were made to keep their order, and a rerun of most of those cases was no better. The calculated gap is 5.30 eV, against a measured 5.47 (as quoted by Baumann and Nemanich, Journal of Applied Physics 83, 2072, 1998). So these values are this method's, and aren't known to be a real contact's.", "properties": {}}, "notes": ["every interface is clean and at 0 K; the search lets the outer 3 to 4 Å of each crystal mix, which for a reactive metal can take up most or all of the contact, as that may be only 11 Å thick", "the search is short and can miss the lowest arrangement, and the barriers have no image lowering or band bending", "the k-mesh is shifted to leave out the zone's centre, so states at a band's very edge aren't sampled; a negative barrier means that the Fermi level lies in the band, and its size is rough", "VASP supplied the band edges' small steps from the k-mesh to the true extrema, and the spin–orbit shift"], "electron_barrier_eV": 3.89, "hole_barrier_eV": 1.41, "hse06_band_gap_eV": 5.3, "interface_energy_J_per_m2": 4.22, "interface_energy_with_no_reservoir_J_per_m2": 4.26, "values_are": "means over the cells", "cells_without_a_result": 0, "barrier_standard_error_eV": 0.1, "barrier_standard_error_is": "from the 0.14 eV by which such a contact's cells usually scatter", "chemical_potentials_against_the_elements_eV": {"C": 0.0, "Au": -0.02, "Sn": -0.09}, "cells": [{"contact_face": "(01-12)", "contact_strains_percent": [-1.8, -6.0], "area_angstrom2": 53.8, "formula": "C168Au28Sn9", "electron_barrier_eV": 3.96, "hole_barrier_eV": 1.34, "interface_energy_J_per_m2": 4.15, "rough_electron_barriers_at_the_semiconductors_upper_and_lower_faces_from_the_field_in_its_middle_eV": [4.02, 3.9], "k_mesh": [6, 4, 1], "largest_force_eV_per_angstrom": 0.328, "relaxation_settled": true, "thickest_mixed_layer_angstrom": 0.0, "contact_atoms": 37, "contact_atoms_over_3.6_angstrom_from_the_semiconductors": 26, "structure_from_the_learned_potential": {"lattice_angstrom": [[5.035, 0.0, 0.0], [0.0, 10.682, 0.0], [-1.537, 1.345, 31.618]], "species": ["Au", "Au", "Au", "Au", "Au", "Au", "Sn", "Au", "Au", "Sn", "Sn", "Au", "C", "C", "C", "C", "C", "C", "C", "C", "C", "C", "C", "C", "C", "C", "C", "C", "C", "C", "C", "C", "C", "C", "C", "C", "C", "C", "C", "C", "C", "C", "C", "C", "C", "C", "C", "C", "C", "C", "C", "C", "C", "C", "C", "C", "C", "C", "C", "C", "C", "C", "C", "C", "C", "C", "C", "C", "C", "C", "C", "C", "C", "C", "C", "C", "C", "C", "C", "C", "C", "C", "C", "C", "C", "C", "C", "C", "C", "C", "C", "C", "C", "C", "C", "C", "C", "C", "C", "C", "C", "C", "C", "C", "C", "C", "C", "C", "C", "C", "C", "C", "C", "C", "C", "C", "C", "C", "C", "C", "C", "C", "C", "C", "C", "C", "C", "C", "C", "C", "C", "C", "C", "C", "C", "C", "C", "C", "C", "C", "C", "C", "C", "C", "C", "C", "C", "C", "C", "C", "C", "C", "C", "C", "C", "C", "C", "C", "C", "C", "C", "C", "C", "C", "C", "C", "C", "C", "C", "C", "C", "C", "C", "C", "C", "C", "C", "C", "C", "C", "Au", "Sn", "Sn", "Au", "Au", "Au", "Au", "Au", "Au", "Sn", "Sn", "Au", "Au", "Au", "Au", "Au", "Au", "Au", "Au", "Au", "Au", "Sn", "Sn", "Au", "Au"], "cartesian_positions_angstrom": [[4.02, 3.744, -13.031], [3.923, 9.64, -12.951], [3.545, 6.663, -12.739], [1.314, 0.312, -11.981], [1.116, 7.73, -11.87], [1.476, 4.276, -11.807], [3.792, 1.485, -11.558], [3.755, 8.409, -10.44], [3.773, 5.215, -10.34], [1.248, 2.431, -9.765], [1.254, 9.505, -9.74], [1.225, 5.976, -9.681], [3.769, 7.896, -8.282], [3.777, 4.389, -8.25], [0.021, 3.603, -8.197], [2.493, 3.609, -8.181], [0.017, 0.059, -8.159], [2.494, 0.06, -8.16], [0.042, 7.151, -8.131], [2.466, 7.151, -8.13], [3.772, 0.766, -8.116], [1.256, 0.913, -8.103], [1.254, 8.02, -8.112], [1.253, 4.456, -8.101], [3.777, 8.898, -6.99], [3.775, 1.804, -6.974], [3.769, 5.344, -6.974], [2.514, 2.677, -6.938], [-0.002, 2.685, -6.946], [-0.002, 9.778, -6.934], [2.516, 9.776, -6.933], [2.511, 6.217, -6.932], [-0.008, 6.221, -6.931], [1.254, 1.814, -6.904], [1.255, 8.921, -6.899], [1.252, 5.358, -6.893], [3.769, 8.005, -5.687], [3.772, 4.455, -5.676], [3.772, 0.888, -5.668], [5.028, 3.569, -5.664], [5.024, 7.127, -5.667], [2.512, 3.567, -5.663], [5.03, 10.687, -5.663], [1.265, 0.891, -5.66], [2.517, 7.123, -5.666], [2.526, -0.0, -5.66], [1.255, 8.014, -5.656], [1.252, 4.461, -5.649], [3.773, 5.345, -4.403], [3.778, 8.902, -4.416], [5.029, 6.242, -4.407], [1.27, 1.778, -4.397], [2.534, 2.666, -4.402], [0.012, 2.673, -4.409], [2.521, 9.788, -4.404], [3.793, 1.784, -4.406], [2.517, 6.24, -4.404], [1.258, 8.9, -4.398], [-0.002, 9.791, -4.403], [1.254, 5.346, -4.394], [0.0, 7.121, -3.147], [3.777, 4.451, -3.147], [0.0, 0.0, -3.147], [3.777, 8.011, -3.147], [0.0, 3.561, -3.147], [3.777, 0.89, -3.147], [2.518, 7.121, -3.147], [1.259, 4.451, -3.147], [2.518, 0.0, -3.147], [1.259, 8.011, -3.147], [2.518, 3.561, -3.147], [1.259, 0.89, -3.147], [1.259, 8.902, -1.888], [0.0, 6.231, -1.888], [1.259, 1.78, -1.888], [0.0, 9.792, -1.888], [1.259, 5.341, -1.888], [0.0, 2.67, -1.888], [3.777, 8.902, -1.888], [2.518, 6.231, -1.888], [3.777, 1.78, -1.888], [2.518, 9.792, -1.888], [3.777, 5.341, -1.888], [2.518, 2.67, -1.888], [2.518, 0.0, -0.629], [1.259, 8.011, -0.629], [2.518, 3.561, -0.629], [1.259, 0.89, -0.629], [2.518, 7.121, -0.629], [1.259, 4.451, -0.629], [0.0, 0.0, -0.629], [3.777, 8.011, -0.629], [0.0, 3.561, -0.629], [3.777, 0.89, -0.629], [0.0, 7.121, -0.629], [3.777, 4.451, -0.629], [3.777, 1.78, 0.629], [2.518, 9.792, 0.629], [3.777, 5.341, 0.629], [2.518, 2.67, 0.629], [3.777, 8.902, 0.629], [2.518, 6.231, 0.629], [1.259, 1.78, 0.629], [0.0, 9.792, 0.629], [1.259, 5.341, 0.629], [0.0, 2.67, 0.629], [1.259, 8.902, 0.629], [0.0, 6.231, 0.629], [0.0, 3.561, 1.888], [3.777, 0.89, 1.888], [0.0, 7.121, 1.888], [3.777, 4.451, 1.888], [0.0, 0.0, 1.888], [3.777, 8.011, 1.888], [2.518, 3.561, 1.888], [1.259, 0.89, 1.888], [2.518, 7.121, 1.888], [1.259, 4.451, 1.888], [2.518, 0.0, 1.888], [1.259, 8.011, 1.888], [1.259, 5.341, 3.147], [0.0, 2.67, 3.147], [1.259, 8.902, 3.147], [0.0, 6.231, 3.147], [1.259, 1.78, 3.147], [0.0, 9.792, 3.147], [3.777, 5.341, 3.147], [2.518, 2.67, 3.147], [3.777, 8.902, 3.147], [2.518, 6.231, 3.147], [3.777, 1.78, 3.147], [2.518, 9.792, 3.147], [5.034, 3.561, 4.4], [-0.003, 0.003, 4.391], [5.039, 7.122, 4.398], [1.26, 0.892, 4.398], [3.774, 8.005, 4.402], [1.26, 4.452, 4.409], [3.774, 0.896, 4.402], [2.521, 3.571, 4.409], [1.265, 8.009, 4.407], [3.778, 4.458, 4.409], [2.519, 0.004, 4.408], [2.517, 7.121, 4.41], [5.026, 9.788, 5.638], [-0.0, 2.673, 5.648], [3.768, 8.896, 5.658], [1.262, 1.788, 5.65], [3.771, 1.793, 5.655], [5.04, 6.236, 5.659], [2.514, 2.673, 5.676], [1.251, 8.9, 5.663], [1.263, 5.346, 5.67], [3.771, 5.36, 5.666], [2.513, 9.781, 5.671], [2.512, 6.234, 5.685], [-0.009, 0.024, 6.861], [5.026, 3.579, 6.891], [3.769, 0.878, 6.908], [1.248, 0.88, 6.908], [-0.011, 7.144, 6.905], [3.769, 8.009, 6.942], [1.248, 4.444, 6.946], [1.248, 8.01, 6.945], [3.768, 4.446, 6.939], [2.51, 0.012, 6.947], [2.51, 3.567, 6.975], [2.507, 7.132, 6.986], [-0.001, 9.802, 8.06], [5.027, 2.669, 8.102], [1.21, 1.811, 8.11], [-0.022, 6.226, 8.11], [3.814, 1.805, 8.112], [1.232, 8.968, 8.149], [3.803, 8.959, 8.151], [1.21, 5.374, 8.165], [3.791, 5.371, 8.16], [2.517, 9.731, 8.208], [2.501, 6.134, 8.255], [2.516, 2.552, 8.262], [0.021, 0.626, 9.639], [0.032, 4.149, 9.755], [0.011, 7.77, 9.741], [2.5, 10.494, 10.29], [2.55, 2.989, 10.429], [2.509, 6.847, 10.368], [4.828, 9.584, 11.759], [0.14, 2.293, 11.886], [4.355, 5.5, 11.984], [1.683, 5.544, 13.38], [2.098, 0.129, 12.944], [2.974, 7.899, 12.901], [2.732, 2.961, 13.181], [0.596, 8.559, 14.269], [0.178, 3.32, 14.6], [4.569, 0.571, 14.192], [4.262, 6.068, 14.859], [1.988, 1.105, 15.762], [1.761, 6.687, 16.156], [3.136, 9.13, 15.569], [2.635, 3.878, 15.966], [4.327, 7.229, 17.528], [4.441, 1.638, 16.941], [0.534, 9.682, 17.008], [0.094, 4.354, 17.286]]}, "structure_relaxed_in_r2scan": {"lattice_angstrom": [[5.035, 0.0, 0.0], [0.0, 10.682, 0.0], [-1.497, 1.435, 31.649]], "species": ["Au", "Au", "Au", "Au", "Au", "Au", "Sn", "Au", "Au", "Sn", "Sn", "Au", "C", "C", "C", "C", "C", "C", "C", "C", "C", "C", "C", "C", "C", "C", "C", "C", "C", "C", "C", "C", "C", "C", "C", "C", "C", "C", "C", "C", "C", "C", "C", "C", "C", "C", "C", "C", "C", "C", "C", "C", "C", "C", "C", "C", "C", "C", "C", "C", "C", "C", "C", "C", "C", "C", "C", "C", "C", "C", "C", "C", "C", "C", "C", "C", "C", "C", "C", "C", "C", "C", "C", "C", "C", "C", "C", "C", "C", "C", "C", "C", "C", "C", "C", "C", "C", "C", "C", "C", "C", "C", "C", "C", "C", "C", "C", "C", "C", "C", "C", "C", "C", "C", "C", "C", "C", "C", "C", "C", "C", "C", "C", "C", "C", "C", "C", "C", "C", "C", "C", "C", "C", "C", "C", "C", "C", "C", "C", "C", "C", "C", "C", "C", "C", "C", "C", "C", "C", "C", "C", "C", "C", "C", "C", "C", "C", "C", "C", "C", "C", "C", "C", "C", "C", "C", "C", "C", "C", "C", "C", "C", "C", "C", "C", "C", "C", "C", "C", "C", "Au", "Sn", "Sn", "Au", "Au", "Au", "Au", "Au", "Au", "Sn", "Sn", "Au", "Au", "Au", "Au", "Au", "Au", "Au", "Au", "Au", "Au", "Sn", "Sn", "Au", "Au"], "cartesian_positions_angstrom": [[3.986, 3.801, -13.032], [3.899, 9.611, -12.894], [3.597, 6.692, -12.748], [1.28, 0.301, -12.01], [1.128, 7.767, -11.92], [1.437, 4.224, -11.83], [3.753, 1.5, -11.64], [3.767, 8.366, -10.415], [3.766, 5.134, -10.368], [1.262, 2.428, -9.749], [1.283, 9.48, -9.737], [1.216, 5.973, -9.675], [3.776, 7.889, -8.265], [3.78, 4.372, -8.225], [0.029, 3.605, -8.17], [2.495, 3.608, -8.166], [0.022, 0.064, -8.155], [2.5, 0.065, -8.15], [0.036, 7.141, -8.114], [2.488, 7.149, -8.108], [3.778, 0.764, -8.105], [1.261, 0.908, -8.092], [1.26, 7.997, -8.097], [1.262, 4.461, -8.077], [3.776, 8.896, -6.979], [3.779, 1.805, -6.976], [3.78, 5.344, -6.976], [2.518, 2.675, -6.934], [0.001, 2.677, -6.933], [-0.002, 9.773, -6.946], [2.517, 9.77, -6.945], [2.518, 6.219, -6.923], [0.005, 6.22, -6.919], [1.259, 1.811, -6.9], [1.256, 8.916, -6.896], [1.26, 5.361, -6.882], [3.776, 8.005, -5.682], [3.777, 4.448, -5.687], [3.774, 0.88, -5.677], [5.034, 3.562, -5.663], [5.035, 7.127, -5.659], [2.52, 3.56, -5.664], [5.031, 10.686, -5.674], [1.258, 0.893, -5.656], [2.521, 7.126, -5.658], [2.52, 0.003, -5.677], [1.26, 8.014, -5.653], [1.26, 4.45, -5.65], [3.777, 5.338, -4.411], [3.777, 8.905, -4.413], [5.032, 6.233, -4.405], [1.252, 1.782, -4.4], [2.517, 2.667, -4.407], [-0.013, 2.667, -4.406], [2.522, 9.795, -4.412], [3.77, 1.775, -4.414], [2.52, 6.23, -4.405], [1.263, 8.904, -4.402], [-0.0, 9.792, -4.411], [1.257, 5.342, -4.399], [0.0, 7.121, -3.147], [3.777, 4.451, -3.147], [0.0, 0.0, -3.147], [3.777, 8.011, -3.147], [0.0, 3.561, -3.147], [3.777, 0.89, -3.147], [2.518, 7.121, -3.147], [1.259, 4.451, -3.147], [2.518, 0.0, -3.147], [1.259, 8.011, -3.147], [2.518, 3.561, -3.147], [1.259, 0.89, -3.147], [1.259, 8.902, -1.888], [0.0, 6.231, -1.888], [1.259, 1.78, -1.888], [0.0, 9.792, -1.888], [1.259, 5.341, -1.888], [0.0, 2.67, -1.888], [3.777, 8.902, -1.888], [2.518, 6.231, -1.888], [3.777, 1.78, -1.888], [2.518, 9.792, -1.888], [3.777, 5.341, -1.888], [2.518, 2.67, -1.888], [2.518, 0.0, -0.629], [1.259, 8.011, -0.629], [2.518, 3.561, -0.629], [1.259, 0.89, -0.629], [2.518, 7.121, -0.629], [1.259, 4.451, -0.629], [0.0, 0.0, -0.629], [3.777, 8.011, -0.629], [0.0, 3.561, -0.629], [3.777, 0.89, -0.629], [0.0, 7.121, -0.629], [3.777, 4.451, -0.629], [3.777, 1.78, 0.629], [2.518, 9.792, 0.629], [3.777, 5.341, 0.629], [2.518, 2.67, 0.629], [3.777, 8.902, 0.629], [2.518, 6.231, 0.629], [1.259, 1.78, 0.629], [0.0, 9.792, 0.629], [1.259, 5.341, 0.629], [0.0, 2.67, 0.629], [1.259, 8.902, 0.629], [0.0, 6.231, 0.629], [0.0, 3.561, 1.888], [3.777, 0.89, 1.888], [0.0, 7.121, 1.888], [3.777, 4.451, 1.888], [0.0, 0.0, 1.888], [3.777, 8.011, 1.888], [2.518, 3.561, 1.888], [1.259, 0.89, 1.888], [2.518, 7.121, 1.888], [1.259, 4.451, 1.888], [2.518, 0.0, 1.888], [1.259, 8.011, 1.888], [1.259, 5.341, 3.147], [0.0, 2.67, 3.147], [1.259, 8.902, 3.147], [0.0, 6.231, 3.147], [1.259, 1.78, 3.147], [0.0, 9.792, 3.147], [3.777, 5.341, 3.147], [2.518, 2.67, 3.147], [3.777, 8.902, 3.147], [2.518, 6.231, 3.147], [3.777, 1.78, 3.147], [2.518, 9.792, 3.147], [5.035, 3.561, 4.403], [-0.0, 0.002, 4.396], [5.036, 7.115, 4.408], [1.261, 0.891, 4.404], [3.773, 8.003, 4.406], [1.257, 4.455, 4.413], [3.774, 0.892, 4.404], [2.514, 3.567, 4.412], [1.259, 8.008, 4.411], [3.774, 4.451, 4.408], [2.518, 0.001, 4.407], [2.514, 7.12, 4.417], [5.037, 9.79, 5.645], [-0.004, 2.673, 5.652], [3.775, 8.898, 5.662], [1.259, 1.792, 5.655], [3.767, 1.792, 5.656], [5.033, 6.224, 5.665], [2.513, 2.674, 5.679], [1.266, 8.905, 5.665], [1.263, 5.345, 5.677], [3.769, 5.342, 5.673], [2.524, 9.791, 5.677], [2.516, 6.228, 5.692], [-0.001, 0.029, 6.873], [5.038, 3.578, 6.894], [3.779, 0.884, 6.909], [1.257, 0.883, 6.911], [-0.004, 7.133, 6.91], [3.777, 8.0, 6.935], [1.263, 4.437, 6.945], [1.254, 8.002, 6.936], [3.779, 4.44, 6.951], [2.52, 0.011, 6.957], [2.523, 3.56, 6.98], [2.515, 7.129, 6.99], [-0.011, 9.802, 8.057], [5.05, 2.65, 8.089], [1.241, 1.804, 8.107], [-0.002, 6.223, 8.116], [3.821, 1.803, 8.107], [1.226, 8.965, 8.138], [3.794, 8.955, 8.142], [1.232, 5.373, 8.164], [3.8, 5.376, 8.164], [2.511, 9.719, 8.193], [2.516, 6.128, 8.248], [2.533, 2.547, 8.251], [-0.01, 0.638, 9.663], [0.052, 4.131, 9.754], [0.02, 7.768, 9.752], [2.482, 10.48, 10.311], [2.563, 2.954, 10.451], [2.511, 6.85, 10.377], [4.866, 9.558, 11.783], [0.12, 2.389, 11.921], [4.412, 5.531, 11.978], [1.742, 5.471, 13.355], [2.152, 0.017, 12.951], [3.017, 7.86, 12.928], [2.699, 2.866, 13.23], [0.657, 8.6, 14.32], [0.226, 3.304, 14.694], [4.603, 0.598, 14.123], [4.368, 6.035, 14.853], [1.993, 1.096, 15.746], [1.842, 6.673, 16.128], [3.218, 9.15, 15.597], [2.685, 3.874, 16.051], [4.394, 7.24, 17.516], [4.42, 1.601, 16.931], [0.601, 9.705, 17.042], [0.133, 4.274, 17.388]]}}, {"contact_face": "(10-11)", "contact_strains_percent": [5.3, -1.8], "area_angstrom2": 53.8, "formula": "C156Au31Sn9", "electron_barrier_eV": 3.81, "hole_barrier_eV": 1.48, "interface_energy_J_per_m2": 4.29, "k_mesh": [6, 4, 1], "largest_force_eV_per_angstrom": 0.219, "relaxation_settled": true, "thickest_mixed_layer_angstrom": 0.0, "contact_atoms": 40, "contact_atoms_over_3.6_angstrom_from_the_semiconductors": 28, "structure_from_the_learned_potential": {"lattice_angstrom": [[5.035, 0.0, 0.0], [0.0, 10.682, 0.0], [0.667, 2.624, 31.672]], "species": ["Au", "Au", "Au", "Au", "Au", "Au", "Au", "Sn", "Sn", "Sn", "C", "C", "C", "C", "C", "C", "C", "C", "C", "C", "C", "C", "C", "C", "C", "C", "C", "C", "C", "C", "C", "C", "C", "C", "C", "C", "C", "C", "C", "C", "C", "C", "C", "C", "C", "C", "C", "C", "C", "C", "C", "C", "C", "C", "C", "C", "C", "C", "C", "C", "C", "C", "C", "C", "C", "C", "C", "C", "C", "C", "C", "C", "C", "C", "C", "C", "C", "C", "C", "C", "C", "C", "C", "C", "C", "C", "C", "C", "C", "C", "C", "C", "C", "C", "C", "C", "C", "C", "C", "C", "C", "C", "C", "C", "C", "C", "C", "C", "C", "C", "C", "C", "C", "C", "C", "C", "C", "C", "C", "C", "C", "C", "C", "C", "C", "C", "C", "C", "C", "C", "C", "C", "C", "C", "C", "C", "C", "C", "C", "C", "C", "C", "C", "C", "C", "C", "C", "C", "C", "C", "C", "C", "C", "C", "C", "C", "C", "C", "C", "C", "C", "C", "C", "C", "C", "C", "Au", "Sn", "Sn", "Au", "Au", "Au", "Au", "Au", "Au", "Au", "Au", "Au", "Sn", "Sn", "Au", "Au", "Au", "Au", "Au", "Au", "Au", "Au", "Au", "Au", "Sn", "Sn", "Au", "Au", "Au", "Au"], "cartesian_positions_angstrom": [[3.001, 2.787, -11.487], [-0.311, 8.23, -11.322], [2.029, 9.954, -10.838], [3.969, 5.399, -10.47], [0.566, 3.16, -10.214], [2.038, 7.279, -9.888], [3.786, 1.247, -9.215], [4.592, 7.592, -8.594], [2.393, 4.203, -8.534], [1.249, 0.303, -8.503], [3.8, 8.96, -6.951], [3.784, 1.868, -6.961], [2.489, 9.716, -6.931], [-0.035, 6.188, -6.926], [1.259, 5.397, -6.921], [2.518, 2.679, -6.887], [3.726, 5.39, -6.878], [1.266, 1.84, -6.9], [1.256, 8.945, -6.798], [0.039, 9.763, -6.886], [5.044, 2.564, -6.789], [2.498, 6.146, -6.743], [3.777, 0.877, -5.711], [2.526, 0.005, -5.689], [-0.004, 3.58, -5.691], [2.516, 7.166, -5.664], [3.781, 8.024, -5.683], [1.255, 4.441, -5.668], [0.006, 0.026, -5.683], [1.246, 7.978, -5.662], [3.769, 4.432, -5.669], [-0.014, 7.119, -5.672], [2.514, 3.566, -5.652], [1.271, 0.885, -5.657], [2.528, 9.794, -4.408], [3.778, 1.778, -4.415], [3.785, 8.908, -4.41], [1.26, 8.913, -4.396], [1.254, 5.34, -4.405], [-0.0, 2.664, -4.395], [2.522, 2.67, -4.397], [1.265, 1.782, -4.4], [0.0, 9.805, -4.408], [2.516, 6.225, -4.391], [3.774, 5.338, -4.402], [5.029, 6.23, -4.407], [0.0, 7.121, -3.147], [3.777, 4.451, -3.147], [0.0, 0.0, -3.147], [3.777, 8.011, -3.147], [0.0, 3.561, -3.147], [3.777, 0.89, -3.147], [2.518, 7.121, -3.147], [1.259, 4.451, -3.147], [2.518, 0.0, -3.147], [1.259, 8.011, -3.147], [2.518, 3.561, -3.147], [1.259, 0.89, -3.147], [1.259, 8.902, -1.888], [0.0, 6.231, -1.888], [1.259, 1.78, -1.888], [0.0, 9.792, -1.888], [1.259, 5.341, -1.888], [0.0, 2.67, -1.888], [3.777, 8.902, -1.888], [2.518, 6.231, -1.888], [3.777, 1.78, -1.888], [2.518, 9.792, -1.888], [3.777, 5.341, -1.888], [2.518, 2.67, -1.888], [2.518, 0.0, -0.629], [1.259, 8.011, -0.629], [2.518, 3.561, -0.629], [1.259, 0.89, -0.629], [2.518, 7.121, -0.629], [1.259, 4.451, -0.629], [0.0, 0.0, -0.629], [3.777, 8.011, -0.629], [0.0, 3.561, -0.629], [3.777, 0.89, -0.629], [0.0, 7.121, -0.629], [3.777, 4.451, -0.629], [3.777, 1.78, 0.629], [2.518, 9.792, 0.629], [3.777, 5.341, 0.629], [2.518, 2.67, 0.629], [3.777, 8.902, 0.629], [2.518, 6.231, 0.629], [1.259, 1.78, 0.629], [0.0, 9.792, 0.629], [1.259, 5.341, 0.629], [0.0, 2.67, 0.629], [1.259, 8.902, 0.629], [0.0, 6.231, 0.629], [0.0, 3.561, 1.888], [3.777, 0.89, 1.888], [0.0, 7.121, 1.888], [3.777, 4.451, 1.888], [0.0, 0.0, 1.888], [3.777, 8.011, 1.888], [2.518, 3.561, 1.888], [1.259, 0.89, 1.888], [2.518, 7.121, 1.888], [1.259, 4.451, 1.888], [2.518, 0.0, 1.888], [1.259, 8.011, 1.888], [1.259, 5.341, 3.147], [0.0, 2.67, 3.147], [1.259, 8.902, 3.147], [0.0, 6.231, 3.147], [1.259, 1.78, 3.147], [0.0, 9.792, 3.147], [3.777, 5.341, 3.147], [2.518, 2.67, 3.147], [3.777, 8.902, 3.147], [2.518, 6.231, 3.147], [3.777, 1.78, 3.147], [2.518, 9.792, 3.147], [0.005, 3.56, 4.4], [-0.004, 7.122, 4.401], [3.778, 4.444, 4.408], [2.521, 3.551, 4.417], [3.773, 8.011, 4.404], [2.518, 7.121, 4.406], [1.266, 4.445, 4.398], [1.258, 8.01, 4.408], [3.778, 0.893, 4.407], [-0.002, -0.001, 4.412], [1.256, 0.889, 4.407], [2.518, 0.009, 4.403], [2.52, 9.797, 5.65], [5.04, 2.664, 5.648], [5.035, 6.23, 5.657], [3.777, 5.333, 5.666], [3.768, 8.899, 5.668], [1.26, 5.333, 5.659], [1.269, 8.902, 5.671], [2.519, 6.218, 5.656], [5.035, 9.783, 5.673], [3.784, 1.777, 5.679], [2.515, 2.653, 5.688], [1.255, 1.77, 5.674], [0.005, 3.563, 6.902], [2.517, 7.108, 6.916], [1.26, 7.995, 6.928], [1.264, 4.418, 6.922], [3.766, 8.0, 6.938], [3.778, 4.42, 6.938], [-0.007, 7.167, 6.936], [5.034, 10.665, 6.948], [3.784, 0.878, 6.954], [2.509, 0.041, 6.953], [1.244, 0.891, 6.959], [2.52, 3.553, 6.976], [2.511, 9.698, 8.015], [0.01, 6.155, 8.021], [1.231, 5.39, 8.098], [5.036, 2.668, 8.119], [3.819, 5.403, 8.116], [3.727, 8.938, 8.19], [1.277, 8.935, 8.177], [2.518, 6.173, 8.198], [3.807, 1.815, 8.195], [1.234, 1.827, 8.199], [5.019, 9.727, 8.202], [2.526, 2.587, 8.252], [0.054, 4.216, 9.68], [2.363, 7.705, 9.771], [5.009, 0.588, 9.77], [2.599, 3.46, 10.307], [2.431, 0.227, 11.183], [0.311, 6.338, 11.374], [0.436, 2.543, 11.852], [3.272, 8.142, 12.187], [2.732, 5.272, 12.392], [4.908, -0.214, 12.473], [0.733, 7.981, 13.606], [3.023, 2.41, 13.17], [2.377, 10.266, 14.026], [5.149, 4.696, 13.734], [3.28, 7.007, 14.737], [0.578, 1.81, 14.669], [2.466, 4.201, 15.357], [4.733, 9.759, 15.568], [0.793, 6.496, 16.015], [3.119, 1.452, 16.114], [4.941, 3.737, 16.726], [2.186, 8.965, 16.729], [3.397, 6.244, 17.459], [0.573, 0.996, 17.58], [4.781, 8.601, 18.24], [2.579, 3.199, 18.305], [0.984, 5.507, 18.674], [2.986, 0.051, 18.784], [5.114, 2.95, 19.835], [2.086, 7.974, 19.668]]}, "structure_relaxed_in_r2scan": {"lattice_angstrom": [[5.035, 0.0, 0.0], [0.0, 10.682, 0.0], [0.48, 2.519, 31.592]], "species": ["Au", "Au", "Au", "Au", "Au", "Au", "Au", "Sn", "Sn", "Sn", "C", "C", "C", "C", "C", "C", "C", "C", "C", "C", "C", "C", "C", "C", "C", "C", "C", "C", "C", "C", "C", "C", "C", "C", "C", "C", "C", "C", "C", "C", "C", "C", "C", "C", "C", "C", "C", "C", "C", "C", "C", "C", "C", "C", "C", "C", "C", "C", "C", "C", "C", "C", "C", "C", "C", "C", "C", "C", "C", "C", "C", "C", "C", "C", "C", "C", "C", "C", "C", "C", "C", "C", "C", "C", "C", "C", "C", "C", "C", "C", "C", "C", "C", "C", "C", "C", "C", "C", "C", "C", "C", "C", "C", "C", "C", "C", "C", "C", "C", "C", "C", "C", "C", "C", "C", "C", "C", "C", "C", "C", "C", "C", "C", "C", "C", "C", "C", "C", "C", "C", "C", "C", "C", "C", "C", "C", "C", "C", "C", "C", "C", "C", "C", "C", "C", "C", "C", "C", "C", "C", "C", "C", "C", "C", "C", "C", "C", "C", "C", "C", "C", "C", "C", "C", "C", "C", "Au", "Sn", "Sn", "Au", "Au", "Au", "Au", "Au", "Au", "Au", "Au", "Au", "Sn", "Sn", "Au", "Au", "Au", "Au", "Au", "Au", "Au", "Au", "Au", "Au", "Sn", "Sn", "Au", "Au", "Au", "Au"], "cartesian_positions_angstrom": [[3.011, 2.914, -11.404], [-0.264, 8.368, -11.235], [2.201, 9.828, -10.721], [3.914, 5.529, -10.558], [0.521, 3.233, -10.157], [1.811, 7.215, -9.7], [3.786, 1.269, -9.164], [4.311, 7.531, -8.581], [2.443, 4.195, -8.517], [1.241, 0.278, -8.492], [3.804, 8.955, -6.919], [3.782, 1.873, -6.953], [2.507, 9.713, -6.913], [-0.038, 6.16, -6.939], [1.262, 5.397, -6.934], [2.515, 2.662, -6.867], [3.732, 5.343, -6.88], [1.261, 1.837, -6.886], [1.278, 8.962, -6.758], [0.05, 9.754, -6.884], [5.036, 2.573, -6.786], [2.504, 6.171, -6.801], [3.782, 0.875, -5.709], [2.524, 0.01, -5.69], [-0.002, 3.587, -5.69], [2.522, 7.142, -5.673], [3.786, 8.009, -5.68], [1.256, 4.452, -5.673], [0.011, 0.024, -5.676], [1.255, 7.958, -5.679], [3.765, 4.43, -5.659], [-0.011, 7.095, -5.68], [2.51, 3.564, -5.647], [1.269, 0.885, -5.652], [2.524, 9.788, -4.413], [3.776, 1.784, -4.421], [3.782, 8.901, -4.413], [1.258, 8.906, -4.404], [1.256, 5.344, -4.41], [0.002, 2.662, -4.4], [2.514, 2.668, -4.394], [1.261, 1.78, -4.399], [-0.0, 9.794, -4.407], [2.52, 6.226, -4.397], [3.773, 5.336, -4.402], [5.029, 6.223, -4.405], [0.0, 7.121, -3.147], [3.777, 4.451, -3.147], [0.0, 0.0, -3.147], [3.777, 8.011, -3.147], [0.0, 3.561, -3.147], [3.777, 0.89, -3.147], [2.518, 7.121, -3.147], [1.259, 4.451, -3.147], [2.518, 0.0, -3.147], [1.259, 8.011, -3.147], [2.518, 3.561, -3.147], [1.259, 0.89, -3.147], [1.259, 8.902, -1.888], [0.0, 6.231, -1.888], [1.259, 1.78, -1.888], [0.0, 9.792, -1.888], [1.259, 5.341, -1.888], [0.0, 2.67, -1.888], [3.777, 8.902, -1.888], [2.518, 6.231, -1.888], [3.777, 1.78, -1.888], [2.518, 9.792, -1.888], [3.777, 5.341, -1.888], [2.518, 2.67, -1.888], [2.518, 0.0, -0.629], [1.259, 8.011, -0.629], [2.518, 3.561, -0.629], [1.259, 0.89, -0.629], [2.518, 7.121, -0.629], [1.259, 4.451, -0.629], [0.0, 0.0, -0.629], [3.777, 8.011, -0.629], [0.0, 3.561, -0.629], [3.777, 0.89, -0.629], [0.0, 7.121, -0.629], [3.777, 4.451, -0.629], [3.777, 1.78, 0.629], [2.518, 9.792, 0.629], [3.777, 5.341, 0.629], [2.518, 2.67, 0.629], [3.777, 8.902, 0.629], [2.518, 6.231, 0.629], [1.259, 1.78, 0.629], [0.0, 9.792, 0.629], [1.259, 5.341, 0.629], [0.0, 2.67, 0.629], [1.259, 8.902, 0.629], [0.0, 6.231, 0.629], [0.0, 3.561, 1.888], [3.777, 0.89, 1.888], [0.0, 7.121, 1.888], [3.777, 4.451, 1.888], [0.0, 0.0, 1.888], [3.777, 8.011, 1.888], [2.518, 3.561, 1.888], [1.259, 0.89, 1.888], [2.518, 7.121, 1.888], [1.259, 4.451, 1.888], [2.518, 0.0, 1.888], [1.259, 8.011, 1.888], [1.259, 5.341, 3.147], [0.0, 2.67, 3.147], [1.259, 8.902, 3.147], [0.0, 6.231, 3.147], [1.259, 1.78, 3.147], [0.0, 9.792, 3.147], [3.777, 5.341, 3.147], [2.518, 2.67, 3.147], [3.777, 8.902, 3.147], [2.518, 6.231, 3.147], [3.777, 1.78, 3.147], [2.518, 9.792, 3.147], [0.0, 3.559, 4.4], [-0.002, 7.122, 4.41], [3.777, 4.448, 4.404], [2.518, 3.559, 4.415], [3.776, 8.014, 4.408], [2.52, 7.122, 4.404], [1.258, 4.448, 4.405], [1.26, 8.007, 4.403], [3.777, 0.889, 4.408], [-0.0, -0.002, 4.409], [1.258, 0.889, 4.407], [2.518, 0.005, 4.406], [2.516, 9.794, 5.658], [5.036, 2.669, 5.652], [5.036, 6.227, 5.665], [3.771, 5.342, 5.66], [3.773, 8.91, 5.669], [1.264, 5.34, 5.662], [1.262, 8.904, 5.664], [2.517, 6.23, 5.66], [5.037, 9.793, 5.672], [3.78, 1.784, 5.666], [2.516, 2.661, 5.686], [1.255, 1.779, 5.668], [0.0, 3.572, 6.898], [2.52, 7.114, 6.922], [1.265, 8.004, 6.928], [1.262, 4.421, 6.926], [3.769, 8.005, 6.929], [3.776, 4.427, 6.924], [0.0, 7.172, 6.947], [5.033, 10.676, 6.94], [3.788, 0.9, 6.943], [2.519, 0.06, 6.952], [1.246, 0.896, 6.94], [2.521, 3.548, 6.976], [2.516, 9.708, 7.998], [0.006, 6.165, 8.049], [1.232, 5.394, 8.093], [5.039, 2.687, 8.114], [3.81, 5.391, 8.098], [3.741, 8.951, 8.175], [1.286, 8.947, 8.174], [2.521, 6.166, 8.171], [3.806, 1.824, 8.185], [1.232, 1.818, 8.179], [5.032, 9.735, 8.181], [2.518, 2.585, 8.249], [-0.019, 4.249, 9.669], [2.471, 7.721, 9.749], [5.055, 0.595, 9.761], [2.539, 3.51, 10.276], [2.399, 0.364, 11.225], [0.111, 6.559, 11.174], [0.436, 2.559, 11.866], [3.114, 8.293, 12.243], [2.52, 5.424, 12.252], [4.839, -0.146, 12.491], [0.59, 8.006, 13.628], [3.036, 2.615, 13.192], [2.262, 10.368, 14.013], [5.023, 4.869, 13.508], [3.122, 6.849, 14.7], [0.514, 1.887, 14.677], [2.12, 4.19, 15.395], [4.589, 9.901, 15.52], [0.62, 6.504, 16.031], [3.012, 1.541, 16.121], [4.627, 3.837, 16.699], [2.041, 9.007, 16.553], [3.239, 6.373, 17.496], [0.482, 1.155, 17.619], [4.713, 8.642, 18.088], [2.487, 3.147, 18.437], [0.869, 5.417, 18.651], [2.869, -0.062, 18.718], [4.994, 2.966, 19.862], [1.874, 7.954, 19.623]]}}], "run_times": ["structure search with the learned potential PET-MAD, 2 runs (196 to 205 atoms): 1,386 to 1,492 s each on 16 vCPUs (AMD EPYC).", "r²SCAN relaxation in our DFT code, 2 runs (196 to 205 atoms): 581 to 1,028 s each on 16 vCPUs (AMD EPYC, Intel Xeon).", "r²SCAN single point in our DFT code (205 atoms): 1,592 s on 16 vCPUs (AMD EPYC).", "r²SCAN single point in our DFT code (196 atoms): 205 s on 16 vCPUs (AMD EPYC)."]}